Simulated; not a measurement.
{"formula": "Sr2NiRuO6", "space_group": "I4/m", "property": "magnetic ordering temperature, exchange couplings and magnons", "method": {"name": "r²SCAN linear response, with a classical Monte Carlo", "program": "The DFT code and UppASD 6.0.2"}, "notes": ["These values belong to the calculated collinear order, which may well not be the real one, and another order would have others.", "The spins are turned slightly, with all the electrons free to relax, and the energy is mapped on E = −Σ J e·e over pairs of unit vectors, so a positive J favours parallel spins.", "The response leaves out the U with which the crystal was relaxed.", "The model leaves out anisotropy, which can hold a collinear order against a small gain.", "The Curie–Weiss temperature is much rougher than an ordering temperature, and can have the wrong sign where couplings compete.", "A coupling's neighbours are the number of such pairs that an atom of its first site has, on average.", "An element's sites are numbered as they come in the structure.", "The remaining notes are on the crystal's structure and ground state.", "r²SCAN+U can choose the wrong magnetic order, or give one to a crystal that really has none."], "caution": "Some of these results are doubtful; see the notes after them.", "values": {"curie_temperature_K": null, "mean_field_temperature_K": null, "curie_weiss_temperature_K": 186, "model_keeps_the_order": false, "magnon_bandwidth_meV": null, "mean_spins_with_what_they_induce_μB": {"Ni": 1.97, "Ru": 2.03}, "chief_couplings": [{"pair": "Ni–Ru", "distance_Å": 3.89, "neighbours": 4, "J_meV": 9.4}, {"pair": "Ni–Ru", "distance_Å": 3.97, "neighbours": 2, "J_meV": 14.3}, {"pair": "Ni–Ni", "distance_Å": 5.5, "neighbours": 4, "J_meV": -2.4}, {"pair": "Ni–Ni", "distance_Å": 5.56, "neighbours": 8, "J_meV": -1.3}, {"pair": "Ni–Ni", "distance_Å": 7.78, "neighbours": 4, "J_meV": -9.3}, {"pair": "Ni–Ni", "distance_Å": 7.94, "neighbours": 2, "J_meV": -8.2}, {"pair": "Ru–Ru", "distance_Å": 7.94, "neighbours": 2, "J_meV": 4.2}]}, "structure": {"cell": {"a": 5.502, "c": 7.936}, "sites": [["Sr", "4d", 0, 0.5, 0.25], ["Ni", "2a", 0, 0, 0], ["Ru", "2b", 0, 0, 0.5], ["O", "4e", 0, 0, 0.2575], ["O", "8h", 0.2231, 0.2917, 0]], "relaxed_in": "r²SCAN+U (U = 2.4 eV on Ni)", "starting_structure": "a calculated one from the Alexandria database"}, "ground_state": {"method": "r²SCAN+U", "program": "dft", "energy_above_hull_meV_per_atom": 8, "magnetic_order": "ferromagnetic"}, "notes_on_the_results": {"notes": ["An oxide or a halide without a gap is often a false metal, whose couplings can be far from the real crystal's.", "In this calculation it is a metal. The moments on O1 (0.15 μB) and O2 (0.13 μB) count as induced, and not as spins. Induced moments are by Hirshfeld's partitioning.", "All of one atom's couplings add up to: Ni −5.91, Ru +99.1 meV. The model fades them out between 12 and 24 Å, and each sum is of the faded ones, though the chief couplings are given whole. Couplings that aren't listed change these sums markedly.", "Cooled in UppASD, the model ends in a spiral or canted state, 7.0 meV per spin below this order. That gain is 23.1% of the cooled state's energy. In that state the Ni–Ru pairs at 3.89 Å that are parallel in this order have a mean cosine of +0.53, and the Ni–Ni pairs at 7.78 Å that are parallel in this order have a mean cosine of −0.43.", "In a classical Monte Carlo (UppASD) the cooled state orders at 163 K, against 250 K in mean field. Since that state isn't the collinear order that was calculated, neither of its temperatures is given as a value. Couplings from small turns may not hold so far from the calculated order, so they suggest only that turning some spins would lower it.", "The response is on a k-mesh of 729 points, with a smearing of 0.1 eV.", "A metal's distant couplings converge slowly. In our test on 142 metals of up to 16 atoms, by the force theorem, a k-mesh 1.5 times as fine, with the couplings faded out by 36 Å, changed the mean-field temperature by a median 1%. It changed those stiffnesses and magnon speeds that we would give as values by a median 3%, and one in ten by over 14%, and it reversed the order's stability against small turns in 9 of the metals.", "The remaining notes are on the crystal's structure and ground state.", "The Ru ions lie on a symmetry axis and, by a rough count from the net moment, may have their d level partly filled. Uniform strains that split it led to no clearly lower state, but no run started from a Jahn–Teller distortion that alternates from ion to ion. So r²SCAN+U could have missed a gap that needs such a distortion, or an order of the orbitals or charges.", "The crystal comes out as a metal with its U, which suits insulators: a U favours moments, and an order of charges or orbitals that would open a gap can be missed.", "The ground state leaves out spin–orbit coupling, which is strong on Ru, and can change or remove the moments, and with them the order and any gap."]}, "run_times": {"this_property": ["r²SCAN single point (10 atoms, 5×5×5 k-mesh, spin-polarised, light settings): 22 s on 4 vCPUs (Intel Xeon).", "r²SCAN single point with exchange couplings (10 atoms, 9×9×9 k-mesh, spin-polarised): 3.8 min on 8 vCPUs (Intel Xeon).", "UppASD, classical Heisenberg Monte Carlo temperature scan with the model's ground state (2 spins and 956 couplings per cell, supercells of some thousands of spins): 6.2 min on 2 vCPUs (AMD EPYC).", "Together these used 44 vCPU-minutes."]}}